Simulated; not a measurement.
{"material": "Pm-3m HfRu(100) on Pm-3m RuAl(110)", "family": "joints between two conductors", "design": {"substrate": "RuAl", "film": "HfRu", "fit": 1}, "method": "One abrupt interface between two stoichiometric slabs in vacuum, at 0 K, with the film strained to the substrate. Indices are on the axes of each space group's standard setting. Each crystal was relaxed beforehand in r²SCAN+rVV10 in VASP. The learned potential PET-MAD ranked its faces and endings, and with D3 chose the arrangement, and but for magnetic metals and some other magnets set the film's thinning and inner displacements and each slab's far face, which DFT holds as they are. r²SCAN+rVV10 in our DFT code (PAW, 480 eV, dipole correction) relaxed up to 6 Å on each side of the interface, and the same atoms of each slab alone, for up to three pairs of endings. The values are those of the pair with the highest work of separation less the cost of its two cuts, which is the potential's less what the bare slabs gain in DFT.", "check_against_measurements": {"summary": "The works were compared with published values for 30 pairs. The 6 pairs of solid elements, whose values rest on estimated surface energies, were 0.27 J/m² off (root mean square), but the 24 of a metal on a carbide, nitride or boride, mostly measured as liquid drops and then raised by 28% (the median by which the solid metals' calculated surface energies exceed their liquids' measured surface tensions), were 1.3 J/m² too high on average, and their differences hardly beat predicting none (1.15 against 1.26 J/m²). The work functions of 41 faces, nearly all of elements, were 0.31 eV off, and 0.11 eV too low on average. Works between other compounds, and the distance, are unchecked. About a fifth of the library was added after this comparison: most of its magnets, ordered alloys and semimetals, every crystal of over 24 atoms, and those with Pr, Nd or a noble gas.", "properties": {"work of separation": {"bar": "missed, with an error in a change of 1.18 J/m², against a bar of 0.45 and 1.44 for predicting no change", "least_change_taken_as_resolved": "1.45 J/m²"}, "contact potential": {"bar": "missed, with an error in a change of 0.41 eV, against a bar of 0.30 and 0.82 for predicting no change", "least_change_taken_as_resolved": "0.45 eV"}}}, "warnings": ["Nothing tests how far the two crystals would react in time, or whether this interface could be grown. Other faces, endings or oxygen contents can give very different values."], "substrate": {"formula": "RuAl", "space_group": "Pm-3m", "lattice_lengths_A": [2.979, 2.979, 2.979], "face": "(110)", "cells_in_the_ending": 1, "outer_planes_before_relaxing": "RuAl, RuAl at 2.1 Å", "on_the_relaxed_bare_face": "each element's outermost atom lies at a depth of 0.0 Å for Ru and 0.0 Å for Al", "bare_work_function_eV": 4.82}, "film": {"formula": "HfRu", "space_group": "Pm-3m", "lattice_lengths_A": [3.219, 3.219, 3.219], "face": "(100)", "cells_in_the_ending": 1, "outer_planes_before_relaxing": "Hf, Ru at 1.6 Å", "on_the_relaxed_bare_face": "each element's outermost atom lies at a depth of 0.0 Å for Hf and 1.4 Å for Ru", "note": "The lattice lengths are the unstrained crystal's, and the bare levels the strained film's.", "bare_work_function_eV": 4.33}, "fit": "6 cells of HfRu(100) on 5 of RuAl(110), with [012] along [1-1-2], in 62.7 Å² and 108 atoms; the film is strained by +3.4% and −2.5% in the plane and +0.0% along its normal", "values": {"work_of_separation_J_per_m2": 4.5, "shortest_distance_across_A": 2.51, "contact_potential_eV": -0.49}, "standard_errors": {}, "definitions": {"work_of_separation_J_per_m2": "The energy to part the interface into two relaxed slabs, with the film still strained.", "shortest_distance_across_A": "The shortest distance between an atom of the substrate and one of the film.", "contact_potential_eV": "The film's work function less the substrate's, on the bare faces that join."}, "search": ["the learned potential PET-MAD, with D3's dispersion, relaxed 32 placings of 2 pairs of endings, and has a work of separation of 4.83 J/m² for this one", "RuAl ends, before relaxing and in one cell of its face, in RuAl, RuAl at 2.1 Å", "HfRu ends, before relaxing and in one cell of its face, in Hf, Ru at 1.6 Å"], "other_endings": ["in the same DFT with HfRu ending in Ru, Hf at 1.6 Å, which ranks 0.60 J/m² behind: contact potential −0.85 eV and work of separation 4.16 J/m², with a bare work function of 3.98 eV for HfRu and Ru–Ru nearest across (its joined cell's furthest atom, of Ru, moved 0.29 Å)"], "bonding": "shortest distance across 2.51 Å (Hf–Ru, the film's atom first); contacts within 1.17 times their covalent radii and 0.7 Å of both atoms' shortest: Hf–Ru 17.5 per nm² at 2.51–3.20 Å, Hf–Al 12.8 per nm² at 2.75–3.30 Å, Ru–Ru 1.6 per nm² at 3.37 Å", "structure": {"cell_A": [[-5.957, 4.212, 0.0], [-2.979, -8.425, 0.0], [0.0, 0.0, 38.4]], "symbols": "Ru Al Ru Al Ru Al Ru Al Ru Al Ru Al Ru Al Ru Al Ru Al Ru Al Ru Al Ru Al Ru Al Ru Al Ru Al Ru Al Ru Al Ru Al Ru Al Ru Al Ru Al Ru Al Ru Al Ru Al Ru Al Ru Al Ru Al Ru Al Ru Al Ru Al Ru Hf Ru Hf Ru Hf Ru Hf Ru Hf Ru Hf Ru Hf Ru Hf Ru Hf Ru Hf Ru Hf Ru Hf Ru Hf Ru Hf Ru Hf Ru Hf Ru Hf Ru Hf Ru Hf Ru Hf Ru Hf Ru Hf Ru Hf Ru Hf", "substrate_atoms": 60, "positions_from_the_learned_potential_A": [[-5.95, -2.11, 7.23], [-4.46, -4.22, 7.27], [-5.96, -4.22, 9.34], [-4.47, -2.11, 9.31], [-5.96, -2.11, 11.41], [-4.47, -4.21, 11.42], [-5.95, -4.2, 13.51], [-4.45, -2.1, 13.51], [-5.95, -2.08, 15.59], [-4.49, -4.2, 15.6], [-6.02, -4.22, 17.8], [-4.53, -2.14, 17.63], [-5.95, 2.1, 7.23], [-4.46, -0.0, 7.27], [-5.96, -0.0, 9.34], [-4.47, 2.1, 9.31], [-5.96, 2.1, 11.41], [-4.47, -0.0, 11.42], [-5.95, -0.0, 13.53], [-4.48, 2.1, 13.5], [-5.97, 2.06, 15.64], [-4.47, -0.02, 15.67], [-5.96, -0.08, 18.36], [-4.4, 2.06, 17.51], [-2.98, -2.11, 7.23], [-7.44, -0.0, 7.27], [-2.98, -4.22, 9.34], [-1.49, -2.11, 9.31], [-2.98, -2.11, 11.41], [-7.45, -0.0, 11.42], [-2.97, -4.2, 13.52], [-1.5, -2.11, 13.52], [-2.97, -2.09, 15.67], [-1.49, -4.2, 15.65], [-3.06, -4.2, 17.77], [-1.46, -2.09, 17.77], [-2.98, 2.1, 7.23], [-1.49, -0.0, 7.27], [-2.98, -0.0, 9.34], [-4.47, -6.32, 9.31], [-2.98, 2.1, 11.41], [-1.49, -0.0, 11.42], [-2.98, -0.0, 13.53], [-4.47, -6.32, 13.47], [-2.97, 2.09, 15.55], [-1.47, -0.02, 15.64], [-2.93, 0.02, 17.89], [-4.44, -6.34, 17.52], [-2.98, -6.32, 7.23], [-7.44, -4.22, 7.27], [-5.96, 4.21, 9.34], [-7.44, -2.11, 9.31], [-2.98, -6.32, 11.41], [-7.45, -4.21, 11.42], [-0.01, -0.02, 13.52], [-7.44, -2.11, 13.48], [-2.98, -6.31, 15.54], [-7.44, -4.22, 15.56], [-8.82, -4.24, 17.75], [-7.52, -2.04, 17.51], [-2.98, -5.94, 31.17], [-6.7, -2.43, 29.87], [-2.98, -5.94, 28.16], [-6.7, -2.43, 26.62], [-2.98, -5.94, 24.96], [-6.71, -2.43, 23.37], [-2.97, -5.95, 21.75], [-6.72, -2.57, 20.09], [-1.49, -1.73, 31.17], [-5.21, 1.78, 29.87], [-1.49, -1.73, 28.16], [-5.21, 1.79, 26.62], [-1.49, -1.73, 24.96], [-5.2, 1.79, 23.37], [-1.48, -1.72, 21.75], [-5.2, 1.91, 20.14], [-2.98, 1.08, 31.17], [-0.74, 0.38, 29.87], [-2.98, 1.08, 28.16], [-0.74, 0.38, 26.62], [-2.97, 1.08, 24.96], [-0.75, 0.38, 23.35], [-2.99, 1.09, 21.74], [-0.9, 0.34, 20.01], [-7.45, -4.54, 31.17], [-5.21, -5.24, 29.87], [-7.44, -4.54, 28.16], [-5.21, -5.23, 26.62], [-7.45, -4.53, 24.98], [-5.2, -5.23, 23.37], [-7.43, -4.53, 21.8], [-5.09, -5.13, 20.06], [-4.47, -3.13, 31.17], [-2.23, -3.84, 29.87], [-4.47, -3.13, 28.16], [-2.23, -3.83, 26.62], [-4.46, -3.13, 24.97], [-2.23, -3.84, 23.37], [-4.48, -3.14, 21.77], [-2.16, -3.87, 20.1], [-5.96, -0.33, 31.17], [-3.72, -1.03, 29.87], [-5.96, -0.32, 28.16], [-3.72, -1.02, 26.62], [-5.96, -0.32, 24.94], [-3.73, -1.02, 23.38], [-5.95, -0.31, 21.68], [-3.76, -1.01, 20.12]], "relaxed_positions_A": [[-5.95, -2.11, 7.23], [-4.46, -4.22, 7.27], [-5.96, -4.22, 9.34], [-4.47, -2.11, 9.31], [-5.96, -2.11, 11.41], [-4.47, -4.21, 11.42], [-5.95, -4.21, 13.51], [-4.44, -2.11, 13.53], [-5.96, -2.09, 15.6], [-4.49, -4.2, 15.62], [-6.03, -4.26, 17.81], [-4.54, -2.17, 17.65], [-5.95, 2.1, 7.23], [-4.46, -0.0, 7.27], [-5.96, -0.0, 9.34], [-4.47, 2.1, 9.31], [-5.96, 2.1, 11.41], [-4.47, -0.0, 11.42], [-5.95, -0.01, 13.54], [-4.49, 2.1, 13.5], [-5.99, 2.06, 15.64], [-4.47, -0.03, 15.69], [-5.96, -0.11, 18.35], [-4.41, 2.05, 17.5], [-2.98, -2.11, 7.23], [-7.44, -0.0, 7.27], [-2.98, -4.22, 9.34], [-1.49, -2.11, 9.31], [-2.98, -2.11, 11.41], [-7.45, -0.0, 11.42], [-2.97, -4.21, 13.54], [-1.5, -2.11, 13.53], [-2.96, -2.1, 15.7], [-1.49, -4.21, 15.68], [-3.06, -4.21, 17.81], [-1.45, -2.09, 17.8], [-2.98, 2.1, 7.23], [-1.49, -0.0, 7.27], [-2.98, -0.0, 9.34], [-4.47, -6.32, 9.31], [-2.98, 2.1, 11.41], [-1.49, -0.0, 11.42], [-2.98, -0.0, 13.54], [-4.46, -6.32, 13.47], [-2.97, 2.08, 15.54], [-1.48, -0.02, 15.67], [-2.94, 0.02, 17.93], [-4.45, -6.36, 17.54], [-2.98, -6.32, 7.23], [-7.44, -4.22, 7.27], [-5.96, 4.21, 9.34], [-7.44, -2.11, 9.31], [-2.98, -6.32, 11.41], [-7.45, -4.21, 11.42], [-0.01, -0.02, 13.52], [-7.44, -2.11, 13.49], [-2.98, -6.32, 15.56], [-7.44, -4.23, 15.57], [-8.83, -4.24, 17.77], [-7.51, -2.06, 17.52], [-2.97, -5.93, 31.16], [-6.69, -2.42, 29.87], [-2.96, -5.93, 28.15], [-6.69, -2.41, 26.62], [-2.97, -5.92, 24.97], [-6.69, -2.41, 23.38], [-2.94, -5.93, 21.75], [-6.69, -2.55, 20.13], [-1.48, -1.72, 31.16], [-5.2, 1.8, 29.87], [-1.47, -1.71, 28.15], [-5.2, 1.8, 26.62], [-1.48, -1.71, 24.96], [-5.19, 1.8, 23.38], [-1.47, -1.71, 21.76], [-5.2, 1.92, 20.14], [-2.97, 1.09, 31.16], [-0.73, 0.39, 29.87], [-2.96, 1.09, 28.15], [-0.73, 0.4, 26.62], [-2.97, 1.1, 24.96], [-0.73, 0.4, 23.36], [-2.99, 1.11, 21.73], [-0.85, 0.35, 20.06], [-7.43, -4.52, 31.16], [-5.2, -5.23, 29.87], [-7.43, -4.52, 28.15], [-5.2, -5.22, 26.62], [-7.43, -4.52, 24.98], [-5.19, -5.22, 23.38], [-7.43, -4.52, 21.8], [-5.1, -5.11, 20.1], [-4.46, -3.12, 31.16], [-2.22, -3.82, 29.87], [-4.45, -3.12, 28.15], [-2.22, -3.82, 26.62], [-4.45, -3.12, 24.97], [-2.22, -3.82, 23.37], [-4.46, -3.11, 21.78], [-2.14, -3.87, 20.14], [-5.94, -0.31, 31.16], [-3.71, -1.01, 29.87], [-5.94, -0.31, 28.15], [-3.71, -1.01, 26.62], [-5.94, -0.31, 24.95], [-3.71, -1.01, 23.38], [-5.93, -0.3, 21.71], [-3.75, -1.0, 20.17]], "largest_force_eV_per_A": 0.025}, "run_times": ["structure search with the learned potential PET-MAD and D3 (108 atoms): 135 s on 16 vCPUs (AMD EPYC).", "r²SCAN+rVV10 relaxation of a slab in our DFT code, 5 runs (48 to 108 atoms): 45 to 419 s each on 16 vCPUs (Intel Xeon).", "r²SCAN+rVV10 single point of a slab in our DFT code, 5 runs (48 to 108 atoms): 108 to 886 s each on 16 vCPUs (Intel Xeon)."]}